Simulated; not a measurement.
{"formula": "Cu6Al", "space_group": "R-3", "property": "electric field gradients and quadrupole couplings", "method": {"name": "r²SCAN", "program": "dft", "known_error": "In our tests on 74 crystals, 83 quadrupole couplings of various elements lay typically 10% from the measured ones, and within 25% four times in five, though small ones can be far off."}, "notes": ["The gradients are for atoms at rest. Vzz is the tensor's principal value of largest size. A coupling is the size of eQVzz/h, for the isotope's tabulated quadrupole moment Q (Stone, IAEA, INDC(NDS)-0833, 2021)."], "caution": "Some of these results are doubtful; see the notes after them.", "values": {"sites": {"Cu": {"Vzz_1e21_V_per_m2": 1.43, "asymmetry": 0.7, "Vzz_axis": "along its bonds to Al and Cu", "isotope": "63Cu", "quadrupole_coupling_size_MHz": 7.61, "highest_NQR_line_MHz": 4.11}, "Al": {"Vzz_1e21_V_per_m2": -0.2, "asymmetry": 0.0, "isotope": "27Al", "quadrupole_coupling_size_MHz": 0.718, "highest_NQR_line_MHz": 0.215}}}, "structure": {"cell": {"a": 10.684, "c": 2.529}, "sites": [["Cu", "18f", 0.0505, 0.241, 0.6392], ["Al", "3a", 0, 0, 0]], "relaxed_in": "r²SCAN", "starting_structure": "a calculated one from the Alexandria database"}, "ground_state": {"method": "r²SCAN", "program": "dft", "energy_above_hull_meV_per_atom": 73, "magnetic_order": "none"}, "notes_on_the_results": {"notes": ["By Löwdin's projections, Cu's d orbitals hold 9.78 electrons, and dxy + dx²−y² − (dxz + dyz)/2 − dz² is +0.02, with z along the axis of Vzz. These counts move charge from anions to cations, so they compare only between sites with like neighbours, and to about 0.03 electron. A positive imbalance makes Vzz more positive, but uneven p orbitals, which aren't counted, often outweigh it.", "At Al, a coarser mesh of k-points may change the gradient by up to a quarter, or by 0.04 × 10²¹ V/m² where it is small."]}, "run_times": {"this_property": ["r²SCAN single point with electric field gradients, 2 runs (7 atoms): 6 s (2,160 k-points) and 12 s (5,120 k-points) on 16 vCPUs (AMD EPYC).", "r²SCAN single point (7 atoms, 1,280 k-points): 26 s on 4 vCPUs (AMD EPYC).", "Together these used 6.5 vCPU-minutes."]}}